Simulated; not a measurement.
{"material": "TiN(001) on Ti₂N(111) (anti-rutile structure)", "family": "metal films on conducting carbides and nitrides", "design": {"metal": "TiN(001)", "substrate": "Ti2N(111)"}, "interface": "TiN(001) on Ti₂N(111) (anti-rutile structure)", "metal_structure": "rock salt", "model": "A clean film on a clean face, at 0 K. It is strained to a common cell with at least six of its atoms to a layer, and never to a smaller one or a multiple of that, even where the two lattices match, so it usually meets the face at many different sites. The work of adhesion is the work to part them, or twice the metal's surface energy if that is less. The contact angle follows from it by the Young–Dupré equation.", "method": "r²SCAN+rVV10 with PAW at 450 eV, in the DFT code. The learned potential PET-MAD searched for the face's reconstruction and the film's placing, and DFT relaxed the lowest that it found, with the ceramic's lower half held and the film's outer layers rigid. There is no dipole correction. Each material's crystal and surface energy, and an insulator's band edges, were calculated once beforehand, and aren't among this design's timed runs.", "check_against_measurements": {"summary": "The work of adhesion was compared with published wetting, mostly read at second hand (Samsonov 1980, Xiao 1996, Nicholas 1998, Frage 2002, and others). Nearly all is of liquid drops, whose works were divided by 0.78, the median ratio of the liquids' measured tensions to the calculated surface energies. Only six pairs on these crystals were scored, too few for a verdict. Changes between Ag, Cu, Co and Ni on TiN were 0.89 J/m² off, against 1.68 for predicting none. The one change of substrate was 2.7 J/m² off, against a single doubtful angle for Co on ZrN, so the least change is supported only for a change of metal. On TiN and TiC, Ag, Cu, Co and Sn came out 0.5 to 1.2 J/m² too high. Pairs that reacted in the laboratory or were disputed were left out, though some are allowed here, such as Co on TiC. The angle was not scored, and the height is unchecked. Those six are all on the rock salt structure. Two that were found later, Cu on Mo₂C and Ag on Ti₂SnC, were missed by 0.1 and 0.2 J/m². The second was calculated to wet fully, so its value is just twice silver's surface energy. The other structures are unchecked, as are films of Sb, Bi and compounds.", "properties": {"work of adhesion": {"bar": "missed, with an error in a change of 1.30 J/m² where at most 0.45 was allowed, on 4 independent changes where 8 were needed", "least_change_taken_as_resolved": "1.5 J/m²"}}}, "warnings": ["The film is perfectly ordered, and none of its elements is let gather at a face. Its contact angle is only formal."], "caution": "Some of these results are doubtful; see the notes after them.", "work_of_adhesion_J_per_m2": 2.78, "work_to_part_J_per_m2": 2.78, "work_to_part_before_sides_relax_J_per_m2": 4.05, "work_to_part_by_PET_MAD_J_per_m2": 2.26, "given_back_as_sides_relax_J_per_m2": {"film": 0.74, "ceramic": 0.54}, "contact_angle_degrees": 56, "metal_surface_energy_J_per_m2": 1.78, "ceramic_surface_energy_mean_of_both_faces_J_per_m2": 2.54, "first_layer_above_highest_ceramic_atom_angstrom": 2.02, "first_layer_to_nearest_ceramic_atom": {"N–Ti": {"least_angstrom": 2.04, "mean_angstrom": 2.26, "film_atoms": 11, "film_atoms_near_the_least": 8, "near_means_within_angstrom": 0.35}, "N–N": {"least_angstrom": 2.77, "mean_angstrom": 2.89, "film_atoms": 11, "film_atoms_near_the_least": 11, "near_means_within_angstrom": 0.35}, "Ti–Ti": {"least_angstrom": 2.65, "mean_angstrom": 2.78, "film_atoms": 11, "film_atoms_near_the_least": 11, "near_means_within_angstrom": 0.35}, "Ti–N": {"least_angstrom": 2.13, "mean_angstrom": 2.79, "film_atoms": 11, "film_atoms_near_the_least": 5, "near_means_within_angstrom": 0.35}}, "in_the_top_angstrom_of_a_cell_of_the_bare_face": "2 N and 4 Ti", "area_angstrom2": 96.3, "film_principal_strains": [0.0481, -0.0642], "angle_as_laid_between_film_shortest_in_plane_bond_and_face_shortest_repeat_degrees": 14.3, "k_mesh": [4, 2, 1], "crystals": ["Ti₂N is indexed in P42/mnm, with a = 4.925 Å, c = 3.019 Å, as DFT relaxed it. It started from the Crystallography Open Database's entry 1100031, which PET-MAD relaxed first."], "structure_relaxed_by_PET_MAD": {"cell_angstrom": [[-4.199, 5.557, 0.0], [-8.931, -11.114, 0.0], [0.0, 0.0, 26.679]], "elements": ["Ti", "Ti", "Ti", "Ti", "Ti", "Ti", "Ti", "Ti", "Ti", "N", "N", "N", "Ti", "Ti", "Ti", "N", "N", "N", "Ti", "Ti", "Ti", "N", "N", "N", "Ti", "Ti", "Ti", "Ti", "Ti", "Ti", "Ti", "Ti", "Ti", "N", "N", "N", "Ti", "Ti", "Ti", "Ti", "Ti", "Ti", "Ti", "Ti", "Ti", "N", "N", "N", "Ti", "Ti", "Ti", "N", "N", "N", "Ti", "Ti", "Ti", "Ti", "Ti", "Ti", "Ti", "Ti", "Ti", "N", "N", "N", "Ti", "Ti", "Ti", "N", "N", "N", "Ti", "Ti", "Ti", "Ti", "Ti", "Ti", "Ti", "Ti", "Ti", "Ti", "Ti", "N", "N", "N", "N", "N", "N", "N", "N", "N", "N", "N", "Ti", "Ti", "Ti", "Ti", "Ti", "Ti", "Ti", "Ti", "Ti", "Ti", "Ti", "N", "N", "N", "N", "N", "N", "N", "N", "N", "N", "N", "Ti", "Ti", "Ti", "Ti", "Ti", "Ti", "Ti", "Ti", "Ti", "Ti", "Ti", "N", "N", "N", "N", "N", "N", "N", "N", "N", "N", "N", "Ti", "Ti", "Ti", "Ti", "Ti", "Ti", "Ti", "Ti", "Ti", "Ti", "Ti", "N", "N", "N", "N", "N", "N", "N", "N", "N", "N", "N"], "positions_angstrom": [[-4.403, -3.347, 5.558], [-2.825, 2.21, 5.558], [-10.179, -3.347, 5.558], [-5.68, 2.614, 5.78], [-8.835, -8.5, 5.78], [-7.257, -2.943, 5.78], [-3.261, -0.633, 5.756], [-10.615, -6.19, 5.756], [-9.037, -0.633, 5.756], [-6.029, -4.554, 5.5], [-4.451, 1.003, 5.5], [-11.805, -4.554, 5.5], [-0.312, -0.209, 5.914], [-7.666, -5.766, 5.914], [-6.088, -0.209, 5.914], [-3.154, -2.378, 6.795], [-10.508, -7.935, 6.795], [-8.931, -2.378, 6.795], [-5.968, -4.508, 7.736], [-4.391, 1.049, 7.736], [-11.745, -4.508, 7.736], [-0.282, -0.206, 7.95], [-7.636, -5.763, 7.95], [-6.059, -0.206, 7.95], [-7.281, 1.461, 7.94], [-1.505, 1.461, 7.94], [-8.859, -4.095, 7.94], [-4.805, -1.84, 7.915], [-3.228, 3.717, 7.915], [-6.383, -7.396, 7.915], [-1.933, -1.424, 8.15], [-9.287, -6.981, 8.15], [-7.709, -1.424, 8.15], [-4.732, -3.576, 9.091], [-3.155, 1.981, 9.091], [-10.509, -3.576, 9.091], [-0.105, -0.237, 9.972], [-7.51, -5.748, 10.06], [-5.904, -0.257, 10.026], [-4.552, -5.218, 10.454], [-2.965, 0.312, 10.307], [-10.404, -5.094, 10.471], [-6.432, -3.07, 10.187], [-4.891, 2.402, 10.067], [-8.076, -8.528, 10.094], [-1.794, -1.418, 10.172], [-9.262, -6.832, 10.286], [-7.598, -1.394, 10.331], [-3.529, -2.564, 10.415], [-11.028, -7.908, 10.373], [-9.375, -2.447, 10.479], [-6.432, -4.64, 11.416], [-4.791, 0.778, 11.322], [-12.31, -4.545, 11.296], [-1.543, -1.556, 12.181], [-9.303, -6.909, 12.435], [-7.45, -1.568, 12.539], [-4.154, -0.746, 12.638], [-12.052, -6.05, 12.637], [-5.995, -6.112, 12.732], [-6.351, 1.182, 12.657], [-9.866, -9.654, 12.17], [-8.294, -4.284, 12.568], [-3.241, -2.578, 12.495], [-11.036, -7.879, 12.443], [-9.316, -2.432, 12.613], [-5.043, -3.498, 12.701], [-3.617, 1.988, 12.497], [-11.189, -3.295, 12.677], [-2.434, 0.251, 12.426], [-10.235, -5.138, 12.639], [-8.257, 0.263, 12.649], [-10.89, 1.661, 14.909], [-8.185, 0.194, 14.78], [-9.747, 4.238, 14.888], [-12.056, -0.959, 14.866], [-9.35, -2.455, 14.758], [-13.281, -3.489, 14.851], [-10.517, -5.064, 14.784], [-14.679, -5.816, 14.673], [-15.944, -2.031, 14.895], [-15.906, -8.305, 14.719], [-17.427, -4.397, 14.944], [-8.935, 2.198, 14.821], [-6.276, 0.749, 14.835], [-16.714, -6.339, 14.798], [-10.116, -0.428, 14.829], [-11.654, 3.73, 14.783], [-11.296, -3.05, 14.789], [-12.792, 1.105, 14.801], [-12.548, -5.636, 14.727], [-13.999, -1.501, 14.816], [-13.915, -8.293, 13.729], [-15.349, -3.938, 14.832], [-11.624, 3.669, 16.952], [-8.894, 2.166, 16.939], [-6.203, 0.69, 16.946], [-12.836, 1.102, 16.951], [-10.128, -0.397, 16.946], [-14.06, -1.44, 16.958], [-11.346, -2.972, 16.922], [-15.32, -3.958, 16.939], [-12.607, -5.513, 16.844], [-16.584, -6.444, 16.921], [-13.872, -7.945, 17.05], [-10.867, 1.634, 16.956], [-8.164, 0.136, 16.922], [-9.65, 4.188, 16.952], [-12.088, -0.931, 16.942], [-9.382, -2.431, 16.913], [-13.324, -3.472, 16.924], [-10.614, -4.984, 16.911], [-14.593, -5.956, 16.877], [-16.056, -1.936, 16.948], [-15.851, -8.431, 16.9], [-17.329, -4.425, 16.98], [-10.865, 1.624, 19.067], [-8.145, 0.109, 19.067], [-9.623, 4.15, 19.067], [-12.107, -0.902, 19.067], [-9.387, -2.417, 19.067], [-13.349, -3.427, 19.067], [-10.629, -4.943, 19.067], [-14.592, -5.953, 19.067], [-16.07, -1.912, 19.067], [-15.834, -8.479, 19.067], [-17.312, -4.438, 19.067], [-8.884, 2.129, 19.067], [-6.163, 0.614, 19.067], [-16.573, -6.458, 19.067], [-10.126, -0.396, 19.067], [-11.604, 3.645, 19.067], [-11.368, -2.922, 19.067], [-12.846, 1.119, 19.067], [-12.61, -5.448, 19.067], [-14.089, -1.407, 19.067], [-13.852, -7.974, 19.067], [-15.331, -3.933, 19.067], [-11.604, 3.645, 21.179], [-8.884, 2.129, 21.179], [-6.163, 0.614, 21.179], [-12.846, 1.119, 21.179], [-10.126, -0.396, 21.179], [-14.089, -1.407, 21.179], [-11.368, -2.922, 21.179], [-15.331, -3.933, 21.179], [-12.61, -5.448, 21.179], [-16.573, -6.458, 21.179], [-13.852, -7.974, 21.179], [-10.865, 1.624, 21.179], [-8.145, 0.109, 21.179], [-9.623, 4.15, 21.179], [-12.107, -0.902, 21.179], [-9.387, -2.417, 21.179], [-13.349, -3.427, 21.179], [-10.629, -4.943, 21.179], [-14.592, -5.953, 21.179], [-16.07, -1.912, 21.179], [-15.834, -8.479, 21.179], [-17.312, -4.438, 21.179]]}, "structure_relaxed_by_DFT": {"cell_angstrom": [[-4.199, 5.557, 0.0], [-8.931, -11.114, 0.0], [0.0, 0.0, 26.679]], "elements": ["Ti", "Ti", "Ti", "Ti", "Ti", "Ti", "Ti", "Ti", "Ti", "N", "N", "N", "Ti", "Ti", "Ti", "N", "N", "N", "Ti", "Ti", "Ti", "N", "N", "N", "Ti", "Ti", "Ti", "Ti", "Ti", "Ti", "Ti", "Ti", "Ti", "N", "N", "N", "Ti", "Ti", "Ti", "Ti", "Ti", "Ti", "Ti", "Ti", "Ti", "N", "N", "N", "Ti", "Ti", "Ti", "N", "N", "N", "Ti", "Ti", "Ti", "Ti", "Ti", "Ti", "Ti", "Ti", "Ti", "N", "N", "N", "Ti", "Ti", "Ti", "N", "N", "N", "Ti", "Ti", "Ti", "Ti", "Ti", "Ti", "Ti", "Ti", "Ti", "Ti", "Ti", "N", "N", "N", "N", "N", "N", "N", "N", "N", "N", "N", "Ti", "Ti", "Ti", "Ti", "Ti", "Ti", "Ti", "Ti", "Ti", "Ti", "Ti", "N", "N", "N", "N", "N", "N", "N", "N", "N", "N", "N", "Ti", "Ti", "Ti", "Ti", "Ti", "Ti", "Ti", "Ti", "Ti", "Ti", "Ti", "N", "N", "N", "N", "N", "N", "N", "N", "N", "N", "N", "Ti", "Ti", "Ti", "Ti", "Ti", "Ti", "Ti", "Ti", "Ti", "Ti", "Ti", "N", "N", "N", "N", "N", "N", "N", "N", "N", "N", "N"], "positions_angstrom": [[-4.403, -3.347, 5.558], [-2.825, 2.21, 5.558], [-10.179, -3.347, 5.558], [-5.68, 2.614, 5.78], [-8.835, -8.5, 5.78], [-7.257, -2.943, 5.78], [-3.261, -0.633, 5.756], [-10.615, -6.19, 5.756], [-9.037, -0.633, 5.756], [-6.029, -4.554, 5.5], [-4.451, 1.003, 5.5], [-11.805, -4.554, 5.5], [-0.312, -0.209, 5.914], [-7.666, -5.766, 5.914], [-6.088, -0.209, 5.914], [-3.154, -2.378, 6.795], [-10.508, -7.935, 6.795], [-8.931, -2.378, 6.795], [-5.968, -4.508, 7.736], [-4.391, 1.049, 7.736], [-11.745, -4.508, 7.736], [-0.282, -0.206, 7.95], [-7.636, -5.763, 7.95], [-6.059, -0.206, 7.95], [-7.281, 1.461, 7.94], [-1.505, 1.461, 7.94], [-8.859, -4.095, 7.94], [-4.805, -1.84, 7.915], [-3.228, 3.717, 7.915], [-6.383, -7.396, 7.915], [-1.933, -1.424, 8.15], [-9.287, -6.981, 8.15], [-7.709, -1.424, 8.15], [-4.732, -3.576, 9.091], [-3.155, 1.981, 9.091], [-10.509, -3.576, 9.091], [-0.128, -0.204, 9.983], [-7.511, -5.745, 10.068], [-5.921, -0.265, 10.011], [-4.553, -5.252, 10.394], [-3.003, 0.296, 10.265], [-10.429, -5.127, 10.463], [-6.416, -3.087, 10.187], [-4.888, 2.411, 10.062], [-8.072, -8.538, 10.113], [-1.802, -1.419, 10.163], [-9.258, -6.841, 10.285], [-7.594, -1.418, 10.307], [-3.504, -2.593, 10.391], [-11.002, -7.956, 10.376], [-9.343, -2.509, 10.463], [-6.392, -4.666, 11.42], [-4.79, 0.775, 11.28], [-12.307, -4.567, 11.337], [-1.555, -1.507, 12.154], [-9.299, -6.933, 12.435], [-7.4, -1.594, 12.504], [-4.203, -0.806, 12.512], [-12.11, -6.112, 12.695], [-5.95, -6.144, 12.717], [-6.39, 1.111, 12.562], [-9.893, -9.691, 12.205], [-8.27, -4.314, 12.588], [-3.184, -2.617, 12.497], [-11.018, -7.92, 12.456], [-9.27, -2.467, 12.59], [-5.028, -3.533, 12.665], [-3.665, 2.031, 12.455], [-11.169, -3.32, 12.669], [-2.51, 0.255, 12.412], [-10.22, -5.145, 12.634], [-8.236, 0.23, 12.627], [-10.795, 1.678, 14.886], [-8.075, 0.154, 14.75], [-9.627, 4.242, 14.829], [-11.972, -0.948, 14.845], [-9.25, -2.46, 14.724], [-13.199, -3.486, 14.835], [-10.412, -5.082, 14.749], [-14.499, -5.885, 14.708], [-15.829, -2.063, 14.814], [-15.91, -8.308, 14.677], [-17.199, -4.503, 14.884], [-8.852, 2.184, 14.799], [-6.132, 0.837, 14.706], [-16.557, -6.381, 14.796], [-10.028, -0.435, 14.8], [-11.545, 3.729, 14.753], [-11.209, -3.045, 14.771], [-12.691, 1.104, 14.766], [-12.41, -5.591, 14.773], [-13.893, -1.506, 14.79], [-13.552, -7.75, 13.702], [-15.192, -3.991, 14.816], [-11.52, 3.686, 16.918], [-8.774, 2.136, 16.904], [-6.096, 0.71, 16.841], [-12.731, 1.107, 16.919], [-10.01, -0.417, 16.896], [-13.955, -1.425, 16.932], [-11.222, -2.989, 16.869], [-15.195, -3.98, 16.918], [-12.468, -5.528, 16.836], [-16.472, -6.475, 16.922], [-13.756, -7.96, 17.019], [-10.757, 1.633, 16.925], [-8.045, 0.131, 16.89], [-9.541, 4.18, 16.905], [-11.98, -0.933, 16.912], [-9.271, -2.433, 16.89], [-13.21, -3.47, 16.9], [-10.499, -4.988, 16.892], [-14.467, -5.977, 16.847], [-15.946, -1.964, 16.892], [-15.734, -8.443, 16.862], [-17.217, -4.435, 16.917], [-10.75, 1.614, 19.028], [-8.03, 0.098, 19.028], [-9.508, 4.14, 19.028], [-11.992, -0.912, 19.028], [-9.272, -2.427, 19.028], [-13.234, -3.438, 19.028], [-10.514, -4.953, 19.028], [-14.476, -5.964, 19.028], [-15.955, -1.922, 19.028], [-15.718, -8.489, 19.028], [-17.197, -4.448, 19.028], [-8.769, 2.119, 19.028], [-6.048, 0.604, 19.028], [-16.458, -6.469, 19.028], [-10.011, -0.407, 19.028], [-11.489, 3.635, 19.028], [-11.253, -2.932, 19.028], [-12.731, 1.109, 19.028], [-12.495, -5.458, 19.028], [-13.974, -1.417, 19.028], [-13.737, -7.984, 19.028], [-15.216, -3.943, 19.028], [-11.489, 3.635, 21.141], [-8.769, 2.119, 21.141], [-6.048, 0.604, 21.141], [-12.731, 1.109, 21.141], [-10.011, -0.407, 21.141], [-13.974, -1.417, 21.141], [-11.253, -2.932, 21.141], [-15.216, -3.943, 21.141], [-12.495, -5.458, 21.141], [-16.458, -6.469, 21.141], [-13.737, -7.984, 21.141], [-10.75, 1.614, 21.141], [-8.03, 0.098, 21.141], [-9.508, 4.14, 21.141], [-11.992, -0.912, 21.141], [-9.272, -2.427, 21.141], [-13.234, -3.438, 21.141], [-10.514, -4.953, 21.141], [-14.476, -5.964, 21.141], [-15.955, -1.922, 21.141], [-15.718, -8.489, 21.141], [-17.197, -4.448, 21.141]]}, "notes_on_the_results": {"warnings": ["The first layer has been pulled out of shape. For 1 of its 11 N, the nearest atom of the film's other layers is 3.33 Å away, against 2.11 Å as it was laid. Parting the film just behind that layer wasn't calculated."]}, "run_times": ["search of a film's placings with PET-MAD (160 atoms): 191 s on 16 vCPUs (AMD EPYC).", "r²SCAN+rVV10 relaxation of a slab, 5 runs (72 to 160 atoms): 138 to 2,839 s each on 16 vCPUs (Intel Xeon)."]}